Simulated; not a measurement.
{"formula": "Y2Sc2CBi2", "space_group": "I4/mmm", "property": "magnetic moments under pressure", "method": {"name": "r²SCAN, from cells of slightly less and more volume with the shape and atoms relaxed, at 0 K", "program": "dft", "known_error": "In our tests of r²SCAN on three strongly magnetic metals, the net moment's fall with pressure was within 12% of the measured one in two of them, but three times too small in YFe₂, and in 29 crystals whose d ln m/d ln V was 1 or more, another meta-GGA found no magnetic order in half, and typically differed by a factor of two in the rest."}, "notes": ["The values leave out spin–orbit coupling."], "caution": "The crystal's structure or ground state is in some doubt; see the notes after the results.", "values": {"log_moment_slope_with_log_volume": 1.33, "hydrostatic_bulk_modulus_GPa": 74.5}, "structure": {"cell": {"a": 4.549, "c": 15.95}, "sites": [["Y", "4e", 0, 0, 0.1574], ["Sc", "4c", 0, 0.5, 0], ["C", "2a", 0, 0, 0], ["Bi", "4e", 0, 0, 0.3602]], "relaxed_in": "r²SCAN", "starting_structure": "a calculated one from the Alexandria database"}, "ground_state": {"method": "r²SCAN", "program": "dft", "energy_above_hull_meV_per_atom": 0, "magnetic_order": "ferromagnetic"}, "notes_on_the_results": {"notes": ["With 2% less and more volume (steps of 0.02 in ln V), and the shape and atoms relaxed, in the same magnetic order, the pressure changes by +1.56 and −1.42 GPa, which is a bulk modulus of 74.5 GPa. Each 1% of volume changes a by 0.32% and c by 0.35%.", "The integral of the spin density's size, which is 0.25 μB per atom, changes by −2.79% when squeezed and by +2.54% when stretched, so d ln m/d ln V is 1.33. The net moment changes by −0.039 and +0.034 μB per formula unit.", "The remaining notes are on the crystal's structure and ground state.", "DFT often gives a metal weak moments that the real one lacks, so this one's may not be real."]}, "run_times": {"this_property": ["r²SCAN relaxation in a fixed cell, 5 runs (7 atoms, 512 k-points, spin-polarised): from 15 s (2 steps) to 39 s (4 steps) on 16 vCPUs (Intel Xeon), summing to 2.1 min."]}}